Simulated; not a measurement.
{"formula": "YZr5O12", "space_group": "P1", "property": "phonon spectrum", "method": {"name": "harmonic phonons by finite displacements in r²SCAN", "program": "The DFT code for the forces and phonopy 4.13 for the interpolation, with our own scripts for the force constants and sums", "known_error": "In our tests of r²SCAN on magnetic insulators, mostly with a U, the highest optical frequency at Γ, without any longitudinal shift, was typically 1% from the measured one and at worst 35% (17 crystals), and the entropy, which lacks the spins' part, up to 22% too low (4)."}, "notes": ["The force constants are from frozen waves at 8 distinct wavevectors, on a superlattice that is at least 10 Å across.", "The LO–TO splitting is from Born charges and ε∞ found by perturbation theory with PBEsol, on the crystal as relaxed in PBEsol, so the longitudinal modes and the highest frequency are less sure than the rest.", "The optical frequencies at Γ are without the shift of the longitudinal modes.", "The sums over the modes are given whether or not the crystal survives to each temperature, and leave out anharmonicity, thermal expansion and the spins' part.", "An instability between the calculated wavevectors could be missed, as could a weak one to a uniform strain.", "The Debye temperature is that of a Debye spectrum with the same mean frequency, and can lie far from the usual one, which rests on the sound waves.", "The dispersion's lines are in the reciprocal axes of the conventional cell, and run from Γ up to the wave that doubles the primitive cell. A point with * is interpolated, which is least sure for the lowest branches, and can make a real mode imaginary. At ζ = 0 the longitudinal modes have their shift for that direction.", "Wavevectors q are in the reciprocal axes of the conventional cell.", "The remaining notes are on the crystal's structure and ground state.", "Where the moments lie on non-metals, the gap in r²SCAN can be far narrower than a hybrid functional's.", "r²SCAN can choose the wrong magnetic order, or give one to a crystal that really has none."], "values": {"has_imaginary_modes": false, "highest_frequency_cm-1": 747, "optical_frequencies_at_gamma_cm-1": [91, 110, 126, 143, 154, 156, 161, 169, 174, 183, 203, 214, 224, 234, 242, 249, 251, 263, 269, 280, 285, 292, 313, 317, 337, 340, 360, 366, 372, 398, 406, 412, 424, 430, 448, 457, 484, 490, 500, 521, 536, 540, 550, 556, 578, 605, 623, 664, 677, 691, 715], "highest_longitudinal_frequency_at_gamma_cm-1": 730, "frequencies_at_zone_boundary_cm-1": {"q = (0, 0, 1/2)": [70, 79, 87, 98, 112, 134, 138, 141, 155, 163, 181, 187, 192, 205, 214, 223, 231, 242, 250, 255, 263, 269, 276, 288, 305, 309, 316, 319, 326, 363, 373, 380, 403, 409, 421, 430, 443, 455, 472, 491, 498, 526, 534, 544, 554, 559, 569, 576, 631, 658, 675, 681, 696, 747], "q = (0, 1/2, 1/2)": [75, 87, 95, 109, 117, 126, 133, 146, 159, 162, 172, 186, 188, 198, 210, 223, 232, 236, 238, 252, 258, 268, 278, 282, 295, 304, 321, 336, 346, 351, 374, 384, 400, 416, 424, 436, 456, 461, 475, 482, 500, 516, 523, 533, 551, 560, 571, 592, 614, 639, 664, 680, 693, 739], "q = (0, 1/2, 0)": [77, 87, 91, 110, 120, 142, 146, 151, 160, 166, 173, 182, 188, 192, 198, 208, 224, 231, 247, 255, 259, 262, 274, 287, 292, 321, 329, 335, 351, 367, 371, 391, 403, 415, 427, 446, 448, 460, 476, 489, 499, 521, 525, 531, 546, 560, 573, 585, 596, 635, 668, 680, 702, 724], "q = (1/2, 0, 0)": [90, 104, 114, 118, 128, 130, 138, 145, 158, 164, 167, 192, 196, 213, 228, 237, 248, 251, 261, 264, 271, 285, 290, 311, 326, 336, 342, 354, 358, 367, 385, 393, 412, 416, 420, 436, 446, 467, 478, 486, 500, 511, 519, 532, 535, 544, 555, 576, 610, 640, 652, 680, 689, 719], "q = (1/2, 0, 1/2)": [90, 104, 114, 123, 130, 137, 143, 152, 162, 171, 184, 195, 196, 210, 220, 222, 237, 253, 254, 268, 274, 283, 288, 306, 321, 335, 342, 351, 366, 375, 388, 399, 408, 411, 420, 432, 455, 458, 481, 489, 503, 511, 514, 527, 531, 536, 555, 574, 611, 650, 661, 666, 690, 729], "q = (1/2, 1/2, 1/2)": [91, 107, 119, 120, 132, 136, 141, 143, 159, 172, 176, 182, 195, 216, 226, 231, 240, 242, 252, 257, 268, 273, 293, 309, 321, 337, 346, 354, 363, 370, 374, 396, 407, 420, 429, 442, 447, 467, 470, 478, 502, 510, 519, 527, 537, 544, 552, 568, 610, 643, 669, 678, 688, 725], "q = (1/2, 1/2, 0)": [97, 105, 111, 114, 124, 132, 140, 140, 154, 163, 177, 188, 191, 200, 218, 234, 240, 246, 254, 267, 276, 281, 292, 310, 326, 330, 346, 350, 362, 369, 378, 398, 408, 417, 428, 439, 453, 470, 481, 489, 490, 502, 519, 522, 534, 539, 568, 571, 612, 653, 667, 680, 685, 706]}, "dispersion_cm-1": {"(ζ, 0, 0)": {"ζ = 0": [0, 0, 0, 94, 112, 126, 143, 155, 158, 163, 170, 183, 192, 203, 216, 224, 239, 249, 250, 253, 263, 271, 282, 286, 293, 314, 333, 337, 346, 360, 368, 372, 403, 407, 418, 424, 447, 456, 480, 484, 499, 518, 535, 539, 549, 555, 578, 605, 613, 629, 665, 679, 691, 717], "ζ = 1/4*": [55, 62, 104, 113, 125, 131, 141, 152, 162, 167, 174, 188, 198, 200, 209, 224, 238, 247, 256, 262, 278, 281, 285, 298, 309, 318, 335, 347, 357, 362, 372, 383, 395, 413, 424, 437, 440, 458, 476, 488, 502, 514, 532, 536, 543, 550, 565, 588, 612, 643, 663, 672, 691, 717], "ζ = 1/2": [90, 104, 114, 118, 128, 130, 138, 145, 158, 164, 167, 192, 196, 213, 228, 237, 248, 251, 261, 264, 271, 285, 290, 311, 326, 336, 342, 354, 358, 367, 385, 393, 412, 416, 420, 436, 446, 467, 478, 486, 500, 511, 519, 532, 535, 544, 555, 576, 610, 640, 652, 680, 689, 719]}, "(0, ζ, 0)": {"ζ = 0": [0, 0, 0, 91, 113, 126, 143, 154, 156, 161, 171, 180, 196, 203, 214, 224, 234, 242, 249, 256, 263, 270, 284, 289, 304, 314, 318, 339, 341, 366, 370, 380, 401, 408, 412, 430, 442, 456, 482, 489, 499, 521, 534, 538, 550, 554, 568, 585, 606, 624, 664, 679, 694, 719], "ζ = 1/4*": [49, 62, 93, 104, 109, 128, 143, 153, 157, 162, 169, 179, 191, 200, 205, 215, 225, 232, 245, 253, 262, 276, 283, 295, 300, 313, 322, 339, 347, 358, 377, 382, 398, 412, 425, 435, 453, 458, 468, 491, 504, 512, 529, 543, 546, 559, 573, 583, 608, 620, 666, 681, 697, 722], "ζ = 1/2": [77, 87, 91, 110, 120, 142, 146, 151, 160, 166, 173, 182, 188, 192, 198, 208, 224, 231, 247, 255, 259, 262, 274, 287, 292, 321, 329, 335, 351, 367, 371, 391, 403, 415, 427, 446, 448, 460, 476, 489, 499, 521, 525, 531, 546, 560, 573, 585, 596, 635, 668, 680, 702, 724]}, "(0, 0, ζ)": {"ζ = 0": [0, 0, 0, 91, 112, 128, 143, 154, 157, 161, 170, 176, 199, 203, 214, 224, 236, 245, 251, 259, 266, 270, 280, 287, 292, 316, 328, 337, 342, 361, 368, 388, 398, 406, 418, 427, 439, 454, 476, 490, 499, 520, 535, 540, 545, 555, 574, 605, 618, 637, 667, 677, 692, 729], "ζ = 1/4*": [38, 49, 90, 94, 111, 123, 141, 144, 151, 158, 169, 182, 202, 207, 221, 223, 234, 241, 254, 257, 263, 271, 277, 286, 294, 313, 323, 327, 336, 362, 371, 381, 401, 406, 422, 428, 441, 455, 471, 493, 496, 525, 533, 543, 549, 557, 571, 589, 627, 648, 670, 679, 694, 739], "ζ = 1/2": [70, 79, 87, 98, 112, 134, 138, 141, 155, 163, 181, 187, 192, 205, 214, 223, 231, 242, 250, 255, 263, 269, 276, 288, 305, 309, 316, 319, 326, 363, 373, 380, 403, 409, 421, 430, 443, 455, 472, 491, 498, 526, 534, 544, 554, 559, 569, 576, 631, 658, 675, 681, 696, 747]}}, "density_of_states": {"bin_width_cm-1": 40, "percent_of_modes": [0, 1, 6, 9, 8, 7, 9, 6, 7, 6, 6, 6, 6, 8, 3, 3, 4, 3, 1]}, "mean_frequency_cm-1": 356, "mean_frequency_by_element_cm-1": {"Y": 185, "Zr": 217, "O": 428}, "debye_temperature_of_the_mean_frequency_K": 683, "widest_gap_cm-1": 0, "zero_point_energy_meV_per_atom": 66.2, "vibrational_free_energy_meV_per_atom": {"50 K": 66, "100 K": 65, "200 K": 57, "298 K": 41, "600 K": -42, "1000 K": -208}, "vibrational_entropy_J_per_K_mol_atoms": {"50 K": 0.9, "100 K": 4.0, "200 K": 11.6, "298 K": 18.5, "600 K": 33.5, "1000 K": 45.7}, "isochoric_heat_capacity_J_per_K_mol_atoms": {"50 K": 2.3, "100 K": 7.3, "200 K": 15.1, "298 K": 19.2, "600 K": 23.2, "1000 K": 24.3}, "isochoric_specific_heat_at_298_K_J_per_g_K": 0.468, "mean_on_site_force_constant_N_per_m": {"Y": 221, "Zr": 323, "O": 197}, "rms_displacement_along_one_axis_at_298_K_Å": {"Y": 0.067, "Zr": 0.062, "O": 0.08}, "rms_displacement_along_one_axis_at_0_K_Å": {"Y": 0.035, "Zr": 0.033, "O": 0.055}, "rms_displacement_by_axis_at_298_K_Å": {"Y": {"a": 0.066, "b": 0.063, "c": 0.067}, "Zr": {"a": 0.061, "b": 0.061, "c": 0.062}, "O": {"a": 0.081, "b": 0.077, "c": 0.079}}}, "structure": {"cell": {"a": 5.208, "b": 6.372, "c": 7.371, "alpha": 107.68, "beta": 90.59, "gamma": 113.01}, "sites": [["Y", "1a", 0, 0, 0], ["Zr", "1a", 0.0631, 0.0391, 0.5143], ["Zr", "1a", 0.346, 0.7063, 0.1787], ["Zr", "1a", 0.3553, 0.6761, 0.6393], ["Zr", "1a", 0.6889, 0.318, 0.839], ["Zr", "1a", 0.6961, 0.3375, 0.3588], ["O", "1a", 0.0029, 0.6427, 0.9738], ["O", "1a", 0.0753, 0.6946, 0.4027], ["O", "1a", 0.2668, 0.974, 0.7522], ["O", "1a", 0.2939, 0.0556, 0.2571], ["O", "1a", 0.3798, 0.399, 0.0015], ["O", "1a", 0.453, 0.3384, 0.6125], ["O", "1a", 0.5006, 0.5799, 0.3836], ["O", "1a", 0.532, 0.7352, 0.9198], ["O", "1a", 0.7491, 0.9858, 0.3006], ["O", "1a", 0.7742, 0.0038, 0.7105], ["O", "1a", 0.804, 0.2677, 0.0912], ["O", "1a", 0.9709, 0.3797, 0.5941]], "relaxed_in": "r²SCAN", "starting_structure": "a calculated one from the Alexandria database"}, "ground_state": {"method": "r²SCAN", "program": "dft", "energy_above_hull_meV_per_atom": 87, "magnetic_order": "ferromagnetic"}, "notes_on_the_results": {"notes": ["The zone's boundary is listed only where a wave doubles the cell. The softest mode there has 57% of its kinetic energy on Zr, 33% on O and 10% on Y. O moves furthest.", "The spectrum has no gap wider than 6 cm⁻¹.", "The forces are those of its calculated ferromagnetic order at 0 K.", "The remaining notes are on the crystal's structure and ground state.", "The crystal's relaxation began in space group C2 with 18 atoms in the primitive cell, and didn't keep that symmetry."]}, "run_times": {"this_property": ["r²SCAN single point, 487 runs (spin-polarised): from 45 s (18 atoms, 384 k-points) to 6.4 min (36 atoms, 192 k-points) on 16 vCPUs, summing to 18 h.", "PBEsol single point, 4 runs (spin-polarised): from 21 s (72 atoms, 12 k-points) to 2.1 min (72 atoms, 50 k-points) on 16 vCPUs (AMD EPYC), summing to 4.9 min.", "PBEsol relaxation (72 atoms, 24 k-points, spin-polarised, 8 steps): 2.3 min on 16 vCPUs (AMD EPYC).", "PBEsol single point with band energies, 3 runs (18 atoms, 180 k-points, spin-polarised): from 33 s (bands at 44 k-points) to 74 s (bands at 330 k-points) on 16 vCPUs (AMD EPYC), summing to 2.4 min.", "PBEsol DFPT permittivity and Born charges with their ground state (18 atoms, 180 k-points, 480-point k-mesh for the field's response in a reduced basis, spin-polarised): 7.8 min on 16 vCPUs (AMD EPYC).", "phonopy, phonon spectrum and thermal properties from given force constants (18 atoms): 10 s on 4 vCPUs (AMD EPYC).", "phonopy, phonon density of states from given force constants (18 atoms): 4 s on 4 vCPUs (AMD EPYC).", "phonopy, phonon dispersion from given force constants (18 atoms): 2 s on 4 vCPUs (AMD EPYC).", "Together these used 296 vCPU-hours."]}}